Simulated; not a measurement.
{"formula": "CaRh2Si2", "space_group": "I4/mmm", "property": "vacancy", "of": {"defect": "Si vacancy", "charge": 0}, "method": {"name": "r²SCAN supercell, relaxed in a fixed cell", "program": "dft", "known_error": "In 25 pure metals the vacancy's energy was 0.3 eV from the measured one on average and up to 1.1 eV off; no alloy or metallic compound was checked, and of magnetic compounds only two oxides, whose O vacancies were 0.3 and 0.9 eV too high."}, "notes": ["It is in a supercell of 60 atoms that repeats every 10.0 Å.", "In the compound the chemical potential of Si is at most its element's, and wherever it is lower, the vacancy costs less by as much."], "values": {"formation_energy_with_its_atom_put_in_its_element_eV": 3.33, "the_same_with_no_atom_moved_eV": 3.53, "element_as": "Si (space group Fd-3m)", "change_of_net_moment_muB": 0.0}, "structure": {"cell": {"a": 4.072, "c": 10.013}, "sites": [["Ca", "2a", 0, 0, 0], ["Rh", "4d", 0, 0.5, 0.25], ["Si", "4e", 0, 0, 0.3726]], "relaxed_in": "r²SCAN", "starting_structure": "a calculated one from the Materials Project"}, "ground_state": {"method": "r²SCAN", "program": "dft", "energy_above_hull_meV_per_atom": 0, "magnetic_order": "none"}, "notes_on_the_results": {"notes": ["Relaxing moves the nearest atoms: 4 Rh by 0.03 Å outwards; 1 Si by 0.13 Å outwards.", "A learned potential (PET-OMat) gave DFT its first guess, and found no other low minimum by pushing the atoms around this vacancy."]}, "run_times": {"this_property": ["The learned potential PET-OMat, relaxations of a supercell with a vacancy (59 atoms, 1 defect position): 32 s on 16 vCPUs (AMD EPYC).", "r²SCAN relaxation in a fixed cell, 2 runs (16 k-points, 4 steps): 26 s (60 atoms) and 31 s (59 atoms) on 16 vCPUs (AMD EPYC).", "r²SCAN single point, 4 runs (59 atoms): from 19 s (16 k-points) to 97 s (144 k-points) on 16 vCPUs (AMD EPYC), summing to 3.2 min.", "r²SCAN single point, 2 runs (5 atoms): 5 s (192 k-points) and 11 s (1,728 k-points) on 4 vCPUs (AMD EPYC).", "Together these used 77 vCPU-minutes.", "Its runs, timed or not, include those on the perfect crystal, but not any shared ones behind its element's energy."]}}